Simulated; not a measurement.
{"formula": "Nb4ZnC2Sb", "space_group": "P-6m2", "property": "orbital make-up of the electronic states", "method": {"name": "r²SCAN, with Löwdin's projections of the states", "program": "our DFT code", "known_error": "In our tests on 61 crystals, our DFT code and VASP agreed within 0.05 eV on a centre and 1 point on a share nine times in ten, but another choice of orbitals often changes a share by 10 to 60% of itself, and typically moves a centre by 0.1 eV, or by 0.3 for an early metal's d and 0.7 for a metal's p."}, "notes": ["Our DFT code projects the states on free atoms' orbitals, made orthogonal by Löwdin's method, and our own script averages over energy, so counts and shares are approximate.", "A shell's centre is the mean energy of the middle 80% of its filled states, over all its element's atoms, and its marks are the means around their 10% and 90% points. Its count includes its share of the bonds, so a formally empty shell has one too.", "In our tests against measurement (in arXiv:1505.05245 and arXiv:2007.11150), r²SCAN put the d states of Zn and Cd 1.6 to 3.2 eV too high.", "Energies are from the Fermi level, and states are counted down to −17 eV. A shell may have gaps between its marks, so its centre is a mean and needn't be a level. Weight in a distant band can pull a mark far out, and the centre too.", "Densities of states are of both spins, and are converged to about 5%, except beside narrow peaks and in dips. Those at the Fermi level are averaged over about 0.1 eV, so beside a steep edge they take in its tail.", "The rest of the states lies in shells that aren't named, such as most elements' outer s, or in no orbital, as between the atoms. Most metals' empty p shells aren't projected on, so their neighbours' counts and shares take in part of that weight.", "These states are calculated without spin–orbit coupling, which would split Sb 5p."], "values": {"filled_shells": {"Nb 4d": {"electrons_per_atom": 4.2, "centre_eV": -3.1, "lower_mark_eV": null, "upper_mark_eV": -0.6}, "Zn 3d": {"electrons_per_atom": 9.9, "centre_eV": -6.93, "lower_mark_eV": -7.1, "upper_mark_eV": -6.7}, "C 2p": {"electrons_per_atom": 3.2, "centre_eV": -4.57, "lower_mark_eV": -5.9, "upper_mark_eV": -3.1}, "Sb 5s": {"electrons_per_atom": 1.5, "centre_eV": -10.41, "lower_mark_eV": -12.6, "upper_mark_eV": -5.8}, "Sb 5p": {"electrons_per_atom": 3.4, "centre_eV": -4.15, "lower_mark_eV": null, "upper_mark_eV": -1.0}}, "states_at_the_fermi_level_per_eV_per_atom": 0.42, "mean_states_per_eV_per_atom_in_ranges_from_the_fermi_level": {"−1.5 to 0 eV": 0.55, "−0.3 to 0 eV": 0.4, "0 to 0.3 eV": 0.44, "0 to 1.5 eV": 0.52}, "shares_at_the_fermi_level_percent": {"Nb 4d": 81, "C 2p": 5, "Sb 5p": 3, "Sb 5s": 1, "Zn 3d": 1, "the rest": 9}, "states_at_the_fermi_level_per_eV_per_atom_of_its_element": {"Nb 4d": 0.68, "Zn 3d": 0.023, "C 2p": 0.077, "Sb 5s": 0.032, "Sb 5p": 0.1}}, "structure": {"cell": {"a": 3.256, "c": 13.242}, "sites": [["Nb", "2g", 0, 0, 0.336], ["Nb", "2h", "1/3", "2/3", 0.1617], ["Zn", "1a", 0, 0, 0], ["C", "2i", "2/3", "1/3", 0.2464], ["Sb", "1d", "1/3", "2/3", 0.5]], "relaxed_in": "r²SCAN", "starting_structure": "a calculated one from the Open Quantum Materials Database"}, "ground_state": {"method": "r²SCAN", "program": "our DFT code", "energy_above_hull_meV_per_atom": 107, "magnetic_order": "none"}, "notes_on_the_results": {"notes": ["Part of Nb 4d lies far down, among the s bands, which pull its lower mark down to −7.8 eV, so that isn't given as a value.", "Part of Sb 5p lies far down, among the s bands, which pull its lower mark down to −7.7 eV, so that isn't given as a value.", "Within 1.5 eV of the Fermi level the density of states, per eV and atom and averaged over about 0.1 eV, is highest (0.82) at −1.20 eV. It stays above half of that from −1.58 to −0.43 eV, which reaches beyond those 1.5 eV. Within 1.5 eV of the Fermi level it is lowest (0.22) at −0.30 eV."]}, "run_times": {"this_property": ["Our DFT code, r²SCAN single point with density of states (8 atoms, 507 k-points, 2,645-point k-mesh for the density of states): 1.9 min on 4 vCPUs (Intel Xeon)."]}}